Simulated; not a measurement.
{"series": "Capture at the levels of v_In in crystalline InGaZnO₄, with Ga and Zn ordered in rows", "what_changes": "the charge", "about": "These values are gathered from the members' own records, and the series may have further members that aren't given here. A pair of members is compared in the methods that have both. The methods disagree on it if two put it in opposite orders, each by more than any stated margin, and it's otherwise too close to tell if one is within that margin. Signs are counted likewise. A percentage is null where the mean size is within the margin. Agreement between methods doesn't show that they're right.", "quantities": [{"quantity": "the level above the valence band, in eV", "methods_and_checks": ["DFT, in supercells of 120 to 224 sites, with the screened hybrid HSE06, r²SCAN with 1/ε∞ of exact exchange (DD-r²SCAN), the middle-range hybrid HISS and plain r²SCAN. Each has its own band edges and its own curves, along the line between the two charges' minima. A small v is a vacancy. HSE06's levels passed their lab check, missing 55 measured ones, mostly in Si, Ge and GaN, by 0.13 eV on average (10% of the gap), while HISS's and r²SCAN's failed it. HSE06's differences within a host missed by 0.14 eV, nearly their own mean size, its only three in oxides were about 0.4 eV too shallow, and no gate oxide or silicon nitride was checked."], "members": [{"member": "(-1/-2)", "note": "It lies on site 2 of In's 2 kinds (6 O at a mean 2.19 Å in the crystal). -1 is never the stable charge. Its own record has further notes.", "HSE06": 1.29, "DD-r²SCAN": 1.98, "HISS": 1.88, "r²SCAN": 0.43}, {"member": "(-2/-3)", "note": "It lies on site 2 of In's 2 kinds (6 O at a mean 2.19 Å in the crystal). Its own record has further notes.", "HSE06": 1.47, "DD-r²SCAN": 2.15, "HISS": 2.06, "r²SCAN": 0.71}], "agreement": {"margin": 0.03, "all methods": {"on_each_member's_sign": {"disagree": 0}, "on_each_pair's_order": {"disagree": 0}}, "DD-r²SCAN against HSE06": {"on_each_member's_sign": {"disagree": 0}, "on_each_pair's_order": {"disagree": 0}, "mean_difference": 0.685, "mean_absolute_difference_as_percent_of_the_mean_size": 49.6, "mean_absolute_difference_in_changes_between_members_as_percent_of_their_mean_size": 5.6}, "HISS against HSE06": {"on_each_member's_sign": {"disagree": 0}, "on_each_pair's_order": {"disagree": 0}, "mean_difference": 0.59, "mean_absolute_difference_as_percent_of_the_mean_size": 42.8, "mean_absolute_difference_in_changes_between_members_as_percent_of_their_mean_size": 0.0}, "r²SCAN against HSE06": {"on_each_member's_sign": {"disagree": 0}, "on_each_pair's_order": {"disagree": 0}, "mean_difference": -0.81, "mean_absolute_difference_as_percent_of_the_mean_size": 58.7, "mean_absolute_difference_in_changes_between_members_as_percent_of_their_mean_size": 55.6}}}, {"quantity": "the mean of the two charges' relaxation energies, in eV", "methods_and_checks": ["DFT, in supercells of 120 to 224 sites, with the screened hybrid HSE06, r²SCAN with 1/ε∞ of exact exchange (DD-r²SCAN), the middle-range hybrid HISS and plain r²SCAN. Each has its own band edges and its own curves, along the line between the two charges' minima. A small v is a vacancy. These missed their lab check: 20 in HSE06, mostly in GaN, were too large by 0.17 eV on average (53% of their mean), as an offset and not a factor, though changes within a host were good to 28%."], "members": [{"member": "(-1/-2)", "note": "It lies on site 2 of In's 2 kinds (6 O at a mean 2.19 Å in the crystal). -1 is never the stable charge. Its own record has further notes. HSE06's and r²SCAN's rest on an extended curve.", "HSE06": 1.11, "DD-r²SCAN": 1.24, "HISS": 1.32, "r²SCAN": 0.36}, {"member": "(-2/-3)", "note": "It lies on site 2 of In's 2 kinds (6 O at a mean 2.19 Å in the crystal). Its own record has further notes. r²SCAN's rests on an extended curve.", "HSE06": 1.06, "DD-r²SCAN": 1.24, "HISS": 1.32, "r²SCAN": 0.37}], "agreement": {"margin": 0.03, "all methods": {"on_each_member's_sign": {"disagree": 0}, "on_each_pair's_order": {"agree": 0, "disagree": 0}}, "DD-r²SCAN against HSE06": {"on_each_member's_sign": {"disagree": 0}, "on_each_pair's_order": {"agree": 0, "disagree": 0}, "mean_difference": 0.155, "mean_absolute_difference_as_percent_of_the_mean_size": 14.3, "mean_absolute_difference_in_changes_between_members_as_percent_of_their_mean_size": 100.0}, "HISS against HSE06": {"on_each_member's_sign": {"disagree": 0}, "on_each_pair's_order": {"agree": 0, "disagree": 0}, "mean_difference": 0.235, "mean_absolute_difference_as_percent_of_the_mean_size": 21.7, "mean_absolute_difference_in_changes_between_members_as_percent_of_their_mean_size": 100.0}, "r²SCAN against HSE06": {"on_each_member's_sign": {"disagree": 0}, "on_each_pair's_order": {"agree": 0, "disagree": 0}, "mean_difference": -0.72, "mean_absolute_difference_as_percent_of_the_mean_size": 66.4, "mean_absolute_difference_in_changes_between_members_as_percent_of_their_mean_size": 120.0}}}, {"quantity": "the classical barrier to capturing an electron, in eV, where the level is in the gap and the curves give one under 2.5", "methods_and_checks": ["DFT, in supercells of 120 to 224 sites, with the screened hybrid HSE06, r²SCAN with 1/ε∞ of exact exchange (DD-r²SCAN), the middle-range hybrid HISS and plain r²SCAN. Each has its own band edges and its own curves, along the line between the two charges' minima. A small v is a vacancy. These missed their lab check: half of 16 in HSE06 were 0.12 to 2.3 eV where the measured activation energy is under 0.09, so a high one doesn't show that the real capture is slow."], "members": [{"member": "(-1/-2)", "note": "It lies on site 2 of In's 2 kinds (6 O at a mean 2.19 Å in the crystal). -1 is never the stable charge. Its own record has further notes. HSE06's, DD-r²SCAN's and r²SCAN's rest on an extended curve.", "HSE06": 0.05}, {"member": "(-2/-3)", "note": "It lies on site 2 of In's 2 kinds (6 O at a mean 2.19 Å in the crystal). Its own record has further notes.", "HSE06": 0.02, "DD-r²SCAN": 0.07, "HISS": 0.06}]}, {"quantity": "the classical barrier to capturing a hole, in eV, where the level is in the gap and the curves give one under 2.5", "methods_and_checks": ["DFT, in supercells of 120 to 224 sites, with the screened hybrid HSE06, r²SCAN with 1/ε∞ of exact exchange (DD-r²SCAN), the middle-range hybrid HISS and plain r²SCAN. Each has its own band edges and its own curves, along the line between the two charges' minima. A small v is a vacancy. These missed their lab check: half of 16 in HSE06 were 0.12 to 2.3 eV where the measured activation energy is under 0.09, so a high one doesn't show that the real capture is slow."], "members": [{"member": "(-1/-2)", "note": "It lies on site 2 of In's 2 kinds (6 O at a mean 2.19 Å in the crystal). -1 is never the stable charge. Its own record has further notes. HSE06's, DD-r²SCAN's, HISS's and r²SCAN's rest on an extended curve.", "HSE06": 0.02, "HISS": 0.09, "r²SCAN": 0.01}, {"member": "(-2/-3)", "note": "It lies on site 2 of In's 2 kinds (6 O at a mean 2.19 Å in the crystal). Its own record has further notes. HSE06's, DD-r²SCAN's, HISS's and r²SCAN's rest on an extended curve.", "HSE06": 0.06}]}]}